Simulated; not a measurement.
{"formula": "C4H4BrCuO4PS", "space_group": "P2_1/c", "property": "altermagnetism and spin splitting", "method": {"name": "r²SCAN+rVV10", "program": "dft", "known_error": "Its classing of a given order agreed with a second analysis for all 137 antiferromagnets in our tests, so it is as sure as the calculated order and structure."}, "notes": ["These values belong to the calculated collinear order, which may well not be the real one, and another order would have others.", "In the calculated order, spins are opposed in all of the Cu–Cu pairs at 3.44 Å and in none at 3.98 Å. The real crystal's pattern can be another.", "The remaining notes are on the crystal's structure and ground state.", "r²SCAN binds monovalent Cu in oxides too weakly against divalent Cu and the metal, by about 0.1 eV for each Cu atom in our test against measurement. So it makes Cu₂O unstable against CuO and Cu, though the real one is stable.", "Without a U, the gap in r²SCAN+rVV10 of a compound with moments on an open d shell can be several times too narrow.", "r²SCAN+rVV10 can choose the wrong magnetic order, or give one to a crystal that really has none."], "caution": "Some of these results are doubtful; see the notes after them.", "values": {"is_altermagnet": false, "largest_spin_moment_within_a_sphere_μB": 0.7, "best_other_order_less_best_altermagnet_meV_per_magnetic_atom": -0.5}, "structure": {"cell": {"a": 13.375, "b": 7.752, "c": 7.62, "beta": 95.68}, "sites": [["Cu", "4e", -0.0204, -0.0929, 0.1981], ["H", "4e", 0.1322, 0.1443, 0.3664], ["H", "4e", 0.19, 0.1977, 0.7885], ["H", "4e", 0.2086, 0.0184, 0.0405], ["H", "4e", 0.4952, 0.7035, 0.1437], ["C", "4e", 0.2425, 0.7588, 0.5535], ["C", "4e", 0.2622, 0.5853, 0.559], ["C", "4e", 0.3338, 0.6465, 0.0884], ["C", "4e", 0.4183, 0.7449, 0.1168], ["P", "4e", 0.1168, 0.6589, 0.0215], ["O", "4e", 0.0435, 0.6882, 0.5074], ["O", "4e", 0.1047, 0.5554, 0.8475], ["O", "4e", 0.1081, 0.5429, 0.1793], ["O", "4e", 0.1437, 0.272, 0.3738], ["S", "4e", 0.3872, 0.5415, 0.6024], ["Br", "4e", 0.3429, 0.097, 0.5974]], "relaxed_in": "r²SCAN+rVV10", "starting_structure": "a measured one from the Crystallography Open Database"}, "ground_state": {"method": "r²SCAN+rVV10", "program": "dft", "energy_above_hull_meV_per_atom": 254, "magnetic_order": "antiferromagnetic", "kind_of_order_is_decided_in_this_method": false}, "notes_on_the_results": {"notes": ["It isn't an altermagnet, since an inversion takes one spin's atoms to the other's, which makes the two spins' bands the same at every k-point. Of the orders that were searched, the best altermagnet lies within 0.5 meV per Cu of it, which is too close to rank. That compares the best order of each sort on the structure and k-points of the search's rougher runs, and so leaves out what each gains by relaxing.", "The remaining notes are on the crystal's structure and ground state.", "The crystal's relaxation moved far from the starting structure.", "The magnetic order is undecided, since the lowest states are too close to rank with confidence.", "The gap depends on the order: in r²SCAN+rVV10 and on the same k-points, another state, with a net moment of 0.5 μB per formula unit, has a gap that is 0.05 eV narrower."]}}